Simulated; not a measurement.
{"formula": "BaMg2Ti2O7", "space_group": "Imm2", "property": "Bader charges", "method": {"name": "r²SCAN, with Bader's analysis of the density", "program": "our DFT code", "known_error": "In our tests on over 100 crystals, our DFT code's and VASP's mean charges of an element differed by 0.01 e in the median, and by about 0.3 e at most, in perchlorates, where our DFT code's match a calculation with all the electrons."}, "notes": ["Sites are numbered by element in the order of the structure's list, and are given only where an element's atoms differ by 0.05 e or more.", "A Bader charge is not an oxidation state: in a salt it's usually smaller, and in an alloy it also counts how the atoms share the space.", "Our own script averages the atoms' charges, and gives any maximum of the density on a bond between two like atoms of a non-metal or metalloid to those atoms.", "The remaining notes are on the crystal's structure and ground state.", "The gap in r²SCAN is typically 20 to 30% too narrow, by our tests."], "values": {"mean_charges_e": {"Ba": 1.59, "Mg": 1.75, "Ti": 2.3, "O": -1.38}, "charges_of_unlike_sites_e": {"O1": -1.31, "O2": -1.35, "O3": -1.56, "O4": -1.28}, "mean_basin_volumes_Å3": {"Ba": 21.0, "Mg": 4.5, "Ti": 7.0, "O": 13.4}}, "structure": {"cell": {"a": 3.991, "b": 16.661, "c": 4.143}, "sites": [["Ba", "2a", 0, 0, 0], ["Mg", "4d", 0, 0.25, 0.4732], ["Ti", "4d", 0, 0.3839, 0.0185], ["O", "2b", 0, 0.5, 0.9703], ["O", "4d", 0, 0.1206, 0.473], ["O", "4d", 0, 0.2671, 0.9686], ["O", "4d", 0, 0.3793, 0.4537]], "relaxed_in": "r²SCAN", "starting_structure": "a calculated one from the Alexandria database"}, "ground_state": {"method": "r²SCAN", "program": "our DFT code", "energy_above_hull_meV_per_atom": 28, "magnetic_order": "none"}, "run_times": {"this_property": ["Our DFT code, r²SCAN single point with Bader charges (12 atoms, 320 k-points): 27 s on 4 vCPUs (AMD EPYC)."]}}